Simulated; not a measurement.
{"formula": "PdPt3Zn", "space_group": "P2_1/m", "property": "electric field gradients and quadrupole couplings", "method": {"name": "r²SCAN", "program": "our DFT code", "known_error": "These runs use's own PAW data, which differ from the ground state's."}, "notes": ["The gradients are for atoms at rest. Vzz is the tensor's principal value of largest size. A coupling is the size of eQVzz/h, for the isotope's tabulated quadrupole moment Q (Stone, IAEA, INDC(NDS)-0833, 2021). A site's number counts its element's sites in the structure's order.", "Spin–orbit coupling is left out, which can move the gradients at and beside Pt. In our tests it moved some heavy elements' by next to nothing, and Bi's in Bi₂Se₃ by over half."], "caution": "Some of these results are doubtful; see the notes after them.", "structure": {"cell": {"a": 4.748, "b": 4.585, "c": 7.214, "beta": 107.83}, "sites": [["Pd", "2e", 0.2384, 0.25, 0.2921], ["Pt", "2e", 0.4266, 0.25, 0.7014], ["Pt", "2e", 0.6481, 0.25, 0.0887], ["Pt", "2e", 0.8305, 0.25, 0.49], ["Zn", "2e", 0.0284, 0.25, 0.8863]], "relaxed_in": "r²SCAN", "starting_structure": "a calculated one from the Alexandria database"}, "values": {"sites": {"Pd": {"Vzz_1e21_V_per_m2": 2.08, "asymmetry": 0.24, "isotope": "105Pd", "quadrupole_coupling_size_MHz": 33.2, "highest_NQR_line_MHz": 9.83}, "Pt1": {"Vzz_1e21_V_per_m2": 3.49, "asymmetry": 0.53, "Vzz_axis": "along its bonds to Pd and Pt"}, "Pt2": {"Vzz_1e21_V_per_m2": -3.41, "asymmetry": 0.67, "Vzz_axis": "along b"}, "Pt3": {"Vzz_1e21_V_per_m2": 5.27, "asymmetry": 0.45, "Vzz_axis": "along its bonds to Pd and Pt"}, "Zn": {"Vzz_1e21_V_per_m2": -2.63, "asymmetry": 0.31, "isotope": "67Zn", "quadrupole_coupling_size_MHz": 7.76, "highest_NQR_line_MHz": 2.29}}}, "ground_state": {"method": "r²SCAN", "program": "our DFT code", "energy_above_hull_meV_per_atom": 100, "magnetic_order": "none"}, "notes_on_the_results": {"notes": ["By Löwdin's projections in our DFT code, Pt1's d orbitals hold 9.06 electrons, and dxy + dx²−y² − (dxz + dyz)/2 − dz² is +0.08, with z along the axis of Vzz; Pt2's d orbitals hold 9.14 electrons, and dxy + dx²−y² − (dxz + dyz)/2 − dz² is −0.04, with z along the axis of Vzz; Pt3's d orbitals hold 9.04 electrons, and dxy + dx²−y² − (dxz + dyz)/2 − dz² is +0.07, with z along the axis of Vzz. These counts move charge from anions to cations, so they compare only between sites with like neighbours, and to about 0.03 electron. A positive imbalance makes Vzz more positive, but uneven p orbitals, which aren't counted, often outweigh it.", "The gradient at Pd, Pt1, Pt2 and Pt3 is what is left of large parts that cancel. In our repeats of gradients over 0.3 × 10²¹ V/m² that passed our other checks, our DFT code's and VASP's sizes differed by over a quarter at 3 of 36 sites of Pd.", "At Pd and Zn, a coarser mesh of k-points may change the gradient by up to a quarter, or by 0.04 × 10²¹ V/m² where it is small.", "We haven't compared a gradient at Pt1, Pt2 and Pt3 with measurement, so the known error doesn't cover it."]}, "run_times": {"this_property": ["Our DFT code, r²SCAN single point with electric field gradients (10 atoms, 2,592 k-points): 39 s on 16 vCPUs (Intel Xeon).", "Our DFT code, r²SCAN single point with electric field gradients on a coarser k-mesh as a check (10 atoms, 1,232 k-points): 70 s on 4 vCPUs (Intel Xeon).", "Our DFT code, r²SCAN single point (10 atoms, 616 k-points): 53 s on 16 vCPUs (Intel Xeon).", "Together these used 29 vCPU-minutes."]}}